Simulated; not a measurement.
{"formula": "Ba3Al2P4", "space_group": "C2/c", "property": "electric field gradients and quadrupole couplings", "method": {"name": "r²SCAN+rVV10", "program": "dft", "known_error": "In our tests on 74 crystals, 83 quadrupole couplings of various elements lay typically 10% from the measured ones, and within 25% four times in five, though small ones can be far off."}, "notes": ["The gradients are for atoms at rest. Vzz is the tensor's principal value of largest size. A coupling is the size of eQVzz/h, for the isotope's tabulated quadrupole moment Q (Stone, IAEA, INDC(NDS)-0833, 2021). A site's number counts its element's sites in the structure's order.", "The remaining notes are on the crystal's structure and ground state.", "The gap in r²SCAN+rVV10 is typically 20 to 30% too narrow, by our tests."], "caution": "Some of these results are doubtful; see the notes after them.", "values": {"sites": {"Ba1": {"Vzz_1e21_V_per_m2": -9.58, "asymmetry": 0.15, "isotope": "137Ba", "quadrupole_coupling_size_MHz": 54.7, "highest_NQR_line_MHz": 27.4}, "Ba2": {"Vzz_1e21_V_per_m2": -8.54, "asymmetry": 0.89, "isotope": "137Ba", "quadrupole_coupling_size_MHz": 48.8, "highest_NQR_line_MHz": 27.4}, "Al": {"Vzz_1e21_V_per_m2": -0.3, "asymmetry": 0.63, "Vzz_axis": "at 51° to its shortest bond (to P)", "isotope": "27Al", "quadrupole_coupling_size_MHz": 1.07, "highest_NQR_line_MHz": 0.3}, "P1": {"Vzz_1e21_V_per_m2": -2.84, "asymmetry": 0.46}, "P2": {"Vzz_1e21_V_per_m2": -3.89, "asymmetry": 0.95}}}, "structure": {"cell": {"a": 13.599, "b": 10.476, "c": 6.998, "beta": 94.86}, "sites": [["Ba", "4e", 0, 0.1005, 0.25], ["Ba", "8f", 0.1282, 0.3703, 0.571], ["Al", "8f", 0.2061, 0.1228, 0.9338], ["P", "8f", 0.1222, 0.3141, 0.0275], ["P", "8f", 0.1689, 0.07, 0.6012]], "relaxed_in": "r²SCAN+rVV10", "starting_structure": "a calculated one from the Open Quantum Materials Database"}, "ground_state": {"method": "r²SCAN+rVV10", "program": "dft", "energy_above_hull_meV_per_atom": 12, "magnetic_order": "none"}, "notes_on_the_results": {"notes": ["By Löwdin's projections, Al's p orbital along the axis of Vzz holds 0.61 electrons, and the two across it 0.61 each on average. These counts move charge from anions to cations, so they compare only between sites with like neighbours, and to about 0.03 electron. In our tests an imbalance of under 0.2 electron followed the gradient poorly.", "Where the asymmetry is near 1, Vzz's sign and axis say little.", "The remaining notes are on the crystal's structure and ground state.", "The crystal lies 12 meV per atom above another structure of this formula, one from the Materials Project in space group Pnma."]}, "run_times": {"this_property": ["r²SCAN+rVV10 single point with electric field gradients (18 atoms, 90 k-points): 12 s on 16 vCPUs (AMD EPYC).", "r²SCAN+rVV10 single point (18 atoms, 90 k-points): 17 s on 16 vCPUs (AMD EPYC).", "Together these used 7.7 vCPU-minutes."]}}